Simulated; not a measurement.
{"formula": "MoO2", "space_group": "P4_2/mnm", "property": "a calculation that gave no result", "of": {"calculation": "a search for hops in a learned potential", "settings": {"ion": "O", "by": "interstitial"}}, "method": {"name": "a search for hops in a learned potential, for the crystal as relaxed in r²SCAN+U (U = 2.7 eV on Mo)", "program": "UPET 0.3.1, and the DFT code"}, "notes": ["The remaining notes are on the crystal's structure and ground state.", "r²SCAN+U can choose the wrong magnetic order, or give one to a crystal that really has none."], "caution": "The crystal's structure or ground state is in some doubt; see the notes after the results.", "structure": {"cell": {"a": 4.655, "c": 3.201}, "sites": [["Mo", "2a", 0, 0, 0], ["O", "4f", 0.3033, 0.3033, 0]], "relaxed_in": "r²SCAN+U (U = 2.7 eV on Mo)", "starting_structure": "a calculated one from the Materials Project"}, "ground_state": {"method": "r²SCAN+U", "program": "dft", "energy_above_hull_meV_per_atom": 0, "magnetic_order": "ferromagnetic"}, "notes_on_the_results": {"notes": ["No barrier is given for interstitial O, since the search in the learned potential failed to reach the saddle of a hop that may decide the barrier. So DFT had no sound path to calculate. The search ran in the learned potential PET-OMat, in a supercell of 72 atoms that repeats every 9.3 Å, with the crystal's lattice held. The interstitial and its saddles were then relaxed again in a cell of 288 atoms (14.2 Å), whose energies are given. The interstitial can rest in several forms. Form A is a pair of O atoms 2.15 Å apart that share one O site. Form B, which is 0.30 eV higher, is at (0.42, 0.01, 0.30), with 3 Mo at 2.03 to 2.25 Å and 4 O at 2.25 to 2.44 Å. Energies are counted from the interstitial's lowest form. The interstitial's lowest hop is one from form A to form B, in which 2 atoms move together, by 1.24 and 0.82 Å, with its saddle at 0.33 eV. Of 5 candidate hops, 1 was followed to a saddle. Halfway along, and roughly relaxed by the potential in the smaller cell, one hop whose saddle wasn't reached lies at 0.43 eV. The search broke down there, so that is no result. Every barrier, place, length and energy here, but the perfect crystal's, comes from structures that the learned potential relaxed and DFT didn't. Fixed settings of the search for hops, unless a run says otherwise: BFGS relaxes the defect's forms to 0.015 eV/Å or for 150 steps, whichever comes first. A band starts with 5 to 9 images between its ends, and has springs of 1 eV/Å² and the improved tangent. FIRE moves it to 0.3 eV/Å or for 25 steps, and then, with its top image climbing and looser limits for the others, to 0.04 eV/Å or for 80 steps. A band that passes a resting place is split there. A top image that hasn't settled is then moved on its own, by BFGS. A hop is given up if its ends relax to other places, if over 0.12 eV/Å is left on its top image, or if an atom jumps over 2.2 Å between images. In a larger cell BFGS relaxes each form and saddle to 0.01 eV/Å or for 110 steps, with a saddle kept from moving along its band. Any band still running 120 minutes into the search is stopped, and so is any relaxation at 180 minutes. Within one search, any second potential only recalculates the energies, with no atom moved, and its figures aren't given here.", "The remaining notes are on the crystal's structure and ground state.", "The crystal's relaxation moved far from the starting structure.", "The crystal's relaxation began in space group P2_1/c with 12 atoms in the primitive cell, and ended within 0.03 Å of the higher symmetry of space group P4_2/mnm.", "One compound that might be among its lowest competing phases, Mo₄O₁₁ (from the Materials Project, space group Pna2_1, with 60 atoms in its primitive cell), went uncalculated, so the energy above the hull may be too low.", "Learned potentials relaxed some other structures of this formula and put them higher, and DFT didn't calculate them, so one may still be lower.", "The crystal comes out as a metal with its U, which suits insulators: a U favours moments, and an order of charges or orbitals that would open a gap can be missed.", "A U works against bonds between atoms of Mo or W, and favours moments in their place: in our tests with r²SCAN, it removed the pairs of MoO₂'s measured structure, and took the real La₂Mo₂O₇ from 9 to 67 meV per atom above the hull. Here such atoms have moments and lie near enough to bond, so those moments, the structure and any gap may be false, and the crystal may seem more stable than it is."]}, "run_times": {"this_calculation": ["The learned potential PET-OMat, relaxations and nudged elastic bands for an interstitial's hops (73 atoms, at least 1 path, minima and saddles relaxed again with 289 atoms): 6.2 min on 16 vCPUs (AMD EPYC)."]}}